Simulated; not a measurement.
{"formula": "Cs2NaPuBr5", "space_group": "Cmc2_1", "property": "relaxed structure and formation energy", "method": {"name": "r²SCAN+U (U = 1 eV on Pu)", "program": "dft", "known_error": "On 18 oxides and halides of Np and Pu in our tests, each left out of the fit of its elements' energies, it missed measured formation enthalpies by 0.04 eV per atom on average, but, partly against estimated enthalpies, it put some halides 0.05 to 0.27 too low."}, "notes": ["A learned potential took the relaxation's first steps, and DFT finished it. No distortion of lower symmetry was looked for, except any that an order of spins or orbitals brings, so the crystal may be unstable against one.", "The values with spin–orbit coupling rest on a further run, with no atom moved and the spins started along c. All the others leave it out.", "The hull is built from a list of measured and predicted phases of these elements, in the same method. Most of those were relaxed by a learned potential and then loosely by DFT, which in a few left the potential's cell as it was.", "The energies of the metals with a U, and of O₂, F₂ and Cl₂, each have a shift that is fitted to measured formation enthalpies.", "The density takes Pu's mass number as 244.", "A label such as Cs1 counts that element's sites, in the structure's order.", "The formation energy is relative to bcc Cs, bcc Na, Pu's fitted energy and solid Br₂.", "Our list of phases has no other structure of this formula, so none was compared.", "In our tests, r²SCAN+U put plutonium's dihalides, Pu₂Cl₅ and Pu₂Br₅ 40 to 110 meV per atom below mixtures of the metal and the trihalide. That is doubtful, since a study of the phase diagram of Pu and PuCl₃ found no lower chloride (Los Alamos report LADC-5728).", "The moments on plutonium are the spins alone, without the orbital moment, which opposes the spin and is usually as large or larger. The real moments on plutonium, and their order, may be quite different, or they may vanish. With five 5f electrons plutonium's real moment is about 1 μB at most, and with six it is zero, so a larger spin here doesn't mean a larger real moment.", "Plutonium has no stable isotope, so this crystal is radioactive.", "Its two gaps alone don't show whether spin–orbit coupling has inverted the bands.", "The formation energy isn't corrected for spin–orbit coupling.", "In our tests on NpO₂ and PuO₂, the gap in r²SCAN+U was 0.9 to 1.4 eV too narrow (against the measured gaps in McCleskey et al., J. Appl. Phys. 113, 013515, 2013).", "With spin–orbit coupling a gap in r²SCAN+U is usually too narrow, unless the bands are inverted, so it needn't be nearer the real one than the gap without.", "r²SCAN+U can choose the wrong magnetic order, or give one to a crystal that really has none."], "caution": "Some of these results are doubtful; see the notes after them.", "structure": {"cell": {"a": 4.674, "b": 20.053, "c": 14.892}, "sites": [["Cs", "4a", 0, 0.109, 0], ["Cs", "4a", 0, 0.132, 0.3948], ["Na", "4a", 0, 0.489, 0.2207], ["Pu", "4a", 0, 0.2089, 0.6852], ["Br", "4a", 0, 0.0605, 0.6391], ["Br", "4a", 0, 0.2844, 0.0514], ["Br", "4a", 0, 0.3064, 0.3176], ["Br", "4a", 0, 0.3611, 0.6936], ["Br", "4a", 0, 0.4987, 0.9056]], "relaxed_in": "r²SCAN+U (U = 1 eV on Pu)", "before_relaxation": {"source": "a calculated one from the Alexandria database", "space_group": "Cmc2_1", "cell": {"a": 4.649, "b": 20.423, "c": 15.486}, "sites": [["Cs", "4a", 0, 0.0979, 0], ["Cs", "4a", 0, 0.1344, 0.3684], ["Na", "4a", 0, 0.4518, 0.2209], ["Pu", "4a", 0, 0.2135, 0.6526], ["Br", "4a", 0, 0.0668, 0.6181], ["Br", "4a", 0, 0.2766, 0.025], ["Br", "4a", 0, 0.3085, 0.2777], ["Br", "4a", 0, 0.358, 0.6775], ["Br", "4a", 0, 0.498, 0.8866]]}}, "values": {"formation_energy_eV_per_atom": -1.927, "energy_above_hull_meV_per_atom": 17, "band_gap_eV": 0.49, "gap_is_direct": true, "least_direct_gap_eV": 0.49, "density_g_per_cm3": 4.44, "volume_Å3_per_atom": 38.78, "magnetic_order": "ferromagnetic", "kind_of_order_is_decided_in_this_method": false, "net_moment_μB_per_formula_unit": 6.0, "band_gap_with_spin_orbit_eV": 0.17, "dimensions_of_bonding": 3, "is_polar": true, "nearest_neighbours_Å": {"Na–Br": 2.76, "Pu–Br": 3.05, "Cs–Br": 3.51}, "neighbours": {"Cs1": "8 Br at 3.51 to 3.98 Å", "Cs2": "8 Br at 3.52 to 3.91 Å", "Na": "4 Br (1 at 2.76, 2 at 2.81 and 1 at 3.03 Å) [NaBr₄ tetrahedron, angles 93 to 117°]", "Pu": "6 Br (1 at 3.05, 1 at 3.06 and 4 at 3.07 Å) [PuBr₆ octahedron, angles 81 to 99°]", "Br1": "2 Na at 2.81 Å, 1 Pu at 3.05 Å and 2 Cs at 3.91 and 3.98 Å", "Br2 and Br3": "2 Pu at 3.07 Å (99° apart) and 3 Cs at 3.60 to 3.96 Å", "Br4": "1 Na at 3.03 Å, 1 Pu at 3.06 Å and 4 Cs (2 at 3.76 and 2 at 3.80 Å)", "Br5": "1 Na at 2.76 Å and 4 Cs (2 at 3.51 and 2 at 3.52 Å)"}, "lowest_mixture_of_other_formulas": [{"formula": "Cs3PuBr6", "space_group": "P2_1/c", "share_of_atoms": 0.741, "formation_energy_eV_per_atom": -2.081, "structure_is_by_analogy": true}, {"formula": "NaBr", "space_group": "Fm-3m", "share_of_atoms": 0.222, "formation_energy_eV_per_atom": -1.807, "structure_is_from": "the Materials Project"}, {"formula": "Pu", "share_of_atoms": 0.037}], "energy_above_that_mixture_meV_per_atom": 17}, "notes_on_the_results": {"notes": ["The crystal's relaxation moved far from the starting structure.", "Through its 4 Br, Na shares corners with 2 Na (Na–Br–Na 112°) and 3 Pu. Through its 6 Br, Pu shares edges with 2 Pu, and corners with 3 Na. That count leaves out Cs.", "The lowest calculated mixture of competing phases rests on the fitted energy of Pu, with which that metal's compounds can be off by 1 eV for each of its atoms. Alloys and other metal-rich compounds of Pu are left out in r²SCAN+U, and one of them might lower the mixture.", "The magnetic order is undecided, since the lowest states are too close to rank with confidence.", "The gap depends on the order: in r²SCAN+U and on the same k-points, another state, with opposed spins and no net moment, has a gap that is 0.05 eV wider.", "Occupations of the f shells' natural orbitals, out of 1 for each spin, with U = 1 eV on Pu: Pu, majority 1.00 × 3, 0.99 × 2, 0.97, 0.02 and minority 0.02, 0.01 × 4, 0.00 × 2. These 5f orbitals are found without spin–orbit coupling, which would mix them, so the real states are combinations of them.", "The electrons with a U may settle in several states, and this is the lowest that a search found in this cell.", "The band gap is direct, at Γ. Both edges of the gap belong to the majority spin."]}, "run_times": {"relaxation_and_ground_state": ["The learned potential PET-OMat, first guess at the structure, which DFT may not use (18 atoms): 10 s on 4 vCPUs (AMD EPYC).", "r²SCAN+U single point, 7 runs (18 atoms, spin-polarised): from 82 s (10 k-points, light settings) to 26 min (20 k-points) on 4 vCPUs (Intel Xeon), summing to 39 min.", "r²SCAN+U single point, 8 runs (spin-polarised): from 22 s (18 atoms, 20 k-points, light settings) to 11 min (18 atoms, 80 k-points) on 16 vCPUs, summing to 19 min.", "r²SCAN+U single point (72 atoms, 24 k-points, spin-polarised, light settings): 21 min on 32 vCPUs (Intel Xeon).", "r²SCAN+U search for the lowest filling of the orbitals, 2 runs (18 atoms, 5 k-points, spin-polarised, light settings): 3.2 to 7.8 min each on 4 vCPUs (Intel Xeon).", "r²SCAN+U relaxation, with its SCF unconverged, 3 runs (18 atoms, spin-polarised): from 8.7 min (81 k-points) to 19 min (40 k-points, 9 steps) on 16 vCPUs (Intel Xeon), summing to 38 min.", "r²SCAN+U relaxation, 2 runs (18 atoms, spin-polarised): 14 min (81 k-points, 2 steps) and 75 min (40 k-points, 20 steps) on 16 vCPUs (Intel Xeon).", "r²SCAN+U relaxation (18 atoms, 81 k-points, spin-polarised, 2 steps): 7.1 min on 32 vCPUs (Intel Xeon).", "r²SCAN+U single point with band energies, 3 runs (18 atoms, spin-polarised): from 71 s (20 k-points, bands at 9 k-points) to 5.4 min (81 k-points, bands at 67 k-points) on 16 vCPUs (Intel Xeon), summing to 8.4 min.", "r²SCAN+U+SOC single point with band energies, 2 runs (18 atoms, 20 k-points): 33 min (bands at 9 k-points) and 56 min (with a search for the band edges over many further k-points) on 16 vCPUs (Intel Xeon).", "Together these used 83 vCPU-hours."]}}